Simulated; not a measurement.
{"formula": "RhAu3Sn6", "space_group": "P2_1/c", "property": "Mössbauer parameters", "of": {"nucleus": "119Sn"}, "method": {"name": "r²SCAN", "program": "dft", "known_error": "In our tests its isomer shifts missed 27 measured ones by 0.12 mm/s on average, and its splittings were typically a quarter off, and too large for tin(II)."}, "notes": ["The parameters are for atoms at rest. Velocities are for the γ ray of 23.87 keV. The splitting has the sign of eQVzz, for the excited level's tabulated quadrupole moment Q of −132 mb (Stone, IAEA, INDC(NDS)-0833, 2021). A site's number counts its element's sites in the structure's order.", "The isomer shift is against CaSnO₃ or SnO₂, from the density at the nucleus by a straight line that is fitted to the measured shifts of 27 sites. How well it ranks similar crystals hasn't been tested.", "Spin–orbit coupling is left out, which can move the gradients at and beside Au and Sn. In our tests it moved some heavy elements' by next to nothing, and Bi's in Bi₂Se₃ by over half.", "Where the asymmetry is near 1, the signs and Vzz's axis say little."], "structure": {"cell": {"a": 7.047, "b": 6.653, "c": 11.754, "beta": 123.97}, "sites": [["Rh", "2a", 0, 0, 0], ["Au", "2d", 0.5, 0, 0.5], ["Au", "4e", 0.189, 0.1776, 0.7091], ["Sn", "4e", 0.0828, 0.1633, 0.415], ["Sn", "4e", 0.2577, 0.6229, 0.4086], ["Sn", "4e", 0.3973, 0.5518, 0.7376]], "relaxed_in": "r²SCAN", "starting_structure": "a calculated one from the Alexandria database"}, "values": {"sites": {"Sn1": {"isomer_shift_mm_per_s": 2.3, "quadrupole_splitting_mm_per_s": 1.59, "Vzz_1e21_V_per_m2": -18.5, "asymmetry": 0.46, "Vzz_axis": "towards a neighbouring Rh"}, "Sn2": {"isomer_shift_mm_per_s": 2.38, "quadrupole_splitting_mm_per_s": 1.04, "Vzz_1e21_V_per_m2": -12.5, "asymmetry": 0.25, "Vzz_axis": "towards a neighbouring Rh"}, "Sn3": {"isomer_shift_mm_per_s": 2.32, "quadrupole_splitting_mm_per_s": -1.77, "Vzz_1e21_V_per_m2": 19.4, "asymmetry": 0.81, "Vzz_axis": "at 90° to its shortest bond (to Rh)"}}, "mean_isomer_shift_mm_per_s": 2.33}, "ground_state": {"method": "r²SCAN", "program": "dft", "energy_above_hull_meV_per_atom": 56, "magnetic_order": "none"}, "notes_on_the_results": {"notes": ["By Löwdin's projections, Sn1's valence shell holds 1.60 s and 2.57 p electrons, of which the p orbital along the axis of Vzz holds 0.95 electrons, and the two across it 0.81 each on average; Sn2's valence shell holds 1.61 s and 2.53 p electrons, of which the p orbital along the axis of Vzz holds 0.90 electrons, and the two across it 0.81 each on average; Sn3's valence shell holds 1.62 s and 2.53 p electrons, of which the p orbital along the axis of Vzz holds 0.70 electrons, and the two across it 0.92 each on average. These counts move charge from anions to cations, so they compare only between sites with like neighbours, and to about 0.03 electron. In our tests such counts followed large changes of a gradient, but not always those of about 10%. In a few test crystals an s electron was worth about +3.6 mm/s of shift, and a p electron −0.4."]}, "run_times": {"this_property": ["r²SCAN single point with electric field gradients, 2 runs (20 atoms): 59 s (200 k-points) and 67 s (420 k-points) on 16 vCPUs (Intel Xeon).", "r²SCAN single point (20 atoms, 200 k-points): 52 s on 16 vCPUs (Intel Xeon).", "Together these used 47 vCPU-minutes."]}}